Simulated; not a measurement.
{"material": "amorphous C₃₉B₃₇N₂₄ at 2.550 g/cm³", "family": "covalent amorphous films", "design": {"base": "C", "second": "B", "second_percent": 37, "third": "N", "third_percent": 24, "fourth": null, "fourth_percent": 0, "packing": 75}, "nominal_atomic_percent": {"B": 37.0, "C": 39.0, "N": 24.0}, "method": "One cell of this glass, which learned potentials quenched from the melt and DFT then relaxed. One cell's values scatter about the glass's. Springs hindered gas molecules from forming while it was hot, and where there is Si they also hinder any O from bonding to C or H. The density is an input. So fast a quench leaves far more dangling bonds than a real film has, and the composition may really crystallise or unmix. VASP then calculated the cells in r²SCAN+rVV10 at one k-point, without spin. A cell counts as relaxed if no force is over 0.15 eV/Å. A learned potential proposes how the ions follow a strain or a field, and directions in which it slides are pinned. That can leave one cell's modulus a fifth too high. The moduli are Voigt's averages, an upper bound. Neighbours are counted within 0.4 Å of the sum of their covalent radii but not across four-membered rings, and their means are over the atoms other than hydrogen. The mean bond length averages each kind of bond's median, and leaves out bonds to hydrogen. The formation energy is from the elements' crystals and molecules, whose runs had their own cutoff and k-meshes, with no correction. The electrons' responses are plain r²SCAN's. The spectrum is of independent electrons on a finer mesh, with the empty bands raised by HSE06's shift. The index is at 633 nm, from ε∞ in a finite field, with that spectrum's dispersion. A defect's absorption can pull a cell's index below √ε∞.", "check_against_measurements": {"summary": "Against measurements on deposited films, at their measured densities, this method's mean error, and its root-mean-square error in a change, were: Young's modulus 15% high and 31% (9 cases, and 4 with no value); index 31% high and 76% (10 cases, and 7 with no value); dielectric constant κ 4% low and 23% (13 cases, and 1 with no value). Over amorphous materials of all sorts, they were 1% high and 2% for 50 bond lengths, and 1% high and 13% for 53 coordination numbers. The index did no better than predicting no change. No formation energy or thermal conductivity was compared.", "properties": {"Young's modulus": {"bar": "missed, with an error in a change of 31%, against a bar of 22% and 143% for predicting no change", "least_change_taken_as_resolved": "37%"}, "dielectric constant κ": {"bar": "missed, with an error in a change of 23%, against a bar of 15% and 40% for predicting no change", "least_change_taken_as_resolved": "27%"}, "mean bond length": {"bar": "missed, with an error in a change of 2.7% among films, against a bar of 2% and 22% for predicting no change", "least_change_taken_as_resolved": "4%"}, "mean coordination number": {"bar": "missed, with an error in a change of 13% (15% among films), against a bar of 10% and 69% for predicting no change", "least_change_taken_as_resolved": "17%"}}, "failed": {"refractive index": "an error in a change of 76%, against a bar of 3.5% and 18% for predicting no change"}}, "atoms_in_the_cell": {"B": 36, "C": 38, "N": 24}, "density_g_per_cm3": 2.55, "youngs_modulus_gpa": 314.324, "mean_coordination": 3.327, "mean_bond_length_angstrom": 1.515, "formation_energy_ev_per_atom": -0.128, "pressure_gpa": 1.68, "bulk_modulus_gpa": 207.05, "shear_modulus_gpa": 126.034, "hse06_gap_between_levels_at_gamma_ev": 0.837, "failures": ["It gave no response to a field. Its ε∞ was very uneven or far too large, as a level in the gap can make it, and is left out."], "structure_from_the_learned_potential": {"cubic_cell_side_angstrom": 9.164, "positions_angstrom": {"B": [[1.765, 3.335, 6.067], [2.194, 8.523, 3.328], [5.694, 7.668, 7.06], [2.959, 4.755, 3.154], [0.462, 3.642, 0.738], [5.384, 5.099, 1.967], [8.819, 7.936, 3.733], [5.848, 7.441, 0.521], [6.826, 4.58, 6.638], [2.382, 2.828, 4.335], [7.995, 2.976, 8.021], [0.702, 1.093, 4.259], [7.386, 5.125, 3.597], [5.753, 1.134, 4.802], [5.052, 3.403, 3.722], [3.268, 1.665, 6.902], [0.85, 1.367, 7.694], [6.561, 1.612, 2.732], [0.826, 8.851, 1.042], [3.45, 7.219, 8.679], [1.621, 5.666, 8.75], [7.567, 8.716, 1.699], [3.071, 4.806, 0.816], [0.648, 8.071, 7.819], [5.894, 2.115, 6.945], [5.012, 3.183, 0.403], [8.058, 7.867, 6.186], [7.259, 3.502, 1.005], [2.627, 8.744, 8.406], [1.95, 1.739, 2.077], [5.804, 5.628, 4.598], [3.184, 9.133, 0.906], [1.296, 8.099, 5.567], [8.057, 1.531, 6.083], [1.013, 5.939, 1.718], [0.323, 3.31, 5.095]], "C": [[0.707, 5.654, 4.351], [5.353, 5.147, 6.141], [0.514, 6.395, 7.972], [2.485, 7.021, 3.039], [7.657, 7.725, 8.568], [3.465, 0.075, 7.109], [4.053, 1.173, 0.891], [3.218, 2.254, 1.288], [3.528, 6.886, 6.018], [0.173, 5.845, 6.621], [4.871, 7.656, 8.55], [3.714, 6.756, 2.472], [2.592, 5.841, 5.929], [2.953, 8.341, 5.836], [2.859, 4.497, 6.233], [8.299, 5.105, 6.095], [5.984, 6.528, 1.794], [8.804, 7.025, 8.943], [7.258, 6.455, 2.658], [1.632, 5.752, 3.179], [1.182, 6.22, 5.585], [4.889, 6.578, 6.307], [0.226, 7.206, 1.18], [8.689, 4.763, 4.598], [8.355, 7.422, 2.338], [5.47, 1.058, 8.076], [4.897, 8.909, 7.638], [8.699, 1.717, 1.58], [4.947, 7.463, 2.395], [4.433, 2.698, 6.599], [5.09, 1.665, 0.059], [5.345, 8.704, 3.0], [6.85, 6.671, 4.147], [4.237, 4.078, 6.372], [3.415, 8.788, 4.46], [7.778, 7.537, 4.739], [3.54, 3.602, 3.808], [4.722, 0.008, 4.194]], "N": [[8.348, 3.781, 0.057], [8.957, 1.891, 4.975], [7.519, 2.365, 1.875], [7.161, 7.653, 7.293], [1.889, 2.111, 7.023], [6.687, 1.268, 5.867], [0.88, 8.746, 4.145], [8.626, 1.813, 7.482], [1.403, 4.773, 0.776], [5.772, 2.177, 3.751], [6.504, 0.18, 2.579], [0.193, 8.434, 6.5], [5.916, 4.063, 0.997], [2.053, 0.121, 1.872], [6.783, 3.348, 7.319], [5.849, 4.639, 3.465], [3.834, 5.374, 2.064], [6.977, 8.358, 0.388], [0.69, 2.417, 1.401], [8.748, 0.438, 1.487], [1.719, 1.875, 3.572], [1.177, 0.066, 8.609], [3.579, 3.418, 0.659], [2.992, 5.88, 8.908]]}}, "structure_relaxed_by_dft": {"cubic_cell_side_angstrom": 9.164, "positions_angstrom": {"B": [[1.666, 3.421, 6.293], [2.195, 8.513, 3.346], [5.686, 7.701, 7.075], [2.971, 4.734, 3.194], [0.465, 3.624, 0.64], [5.393, 5.096, 1.985], [8.808, 7.983, 3.727], [5.898, 7.397, 0.494], [6.768, 4.617, 6.654], [2.604, 2.67, 3.87], [7.972, 2.996, 7.995], [0.649, 1.176, 4.201], [7.402, 5.099, 3.578], [5.745, 1.128, 4.79], [5.15, 3.403, 3.751], [3.272, 1.711, 6.93], [0.827, 1.376, 7.737], [6.607, 1.596, 2.701], [0.829, 8.777, 1.048], [3.5, 7.291, 8.849], [1.666, 5.689, 8.769], [7.574, 8.674, 1.715], [3.079, 4.811, 0.844], [0.608, 8.028, 7.831], [5.899, 2.12, 6.922], [5.02, 3.157, 0.414], [8.005, 7.954, 6.18], [7.257, 3.515, 0.991], [2.646, 8.875, 8.427], [1.878, 1.684, 1.91], [5.812, 5.636, 4.651], [3.233, 9.028, 0.955], [1.278, 8.456, 5.596], [8.046, 1.526, 6.091], [1.027, 5.894, 1.745], [0.232, 3.377, 5.242]], "C": [[0.713, 5.536, 4.396], [5.316, 5.181, 6.156], [0.573, 6.389, 7.962], [2.469, 6.985, 3.106], [7.692, 7.686, 8.558], [3.468, 0.101, 7.136], [4.022, 1.117, 0.801], [3.17, 2.213, 1.165], [3.482, 6.922, 6.008], [0.182, 5.749, 6.653], [4.888, 7.691, 8.549], [3.702, 6.739, 2.542], [2.584, 5.848, 5.955], [2.919, 8.419, 5.854], [2.858, 4.503, 6.299], [8.235, 5.082, 6.112], [5.979, 6.534, 1.804], [8.819, 6.977, 8.95], [7.275, 6.438, 2.681], [1.63, 5.658, 3.206], [1.159, 5.959, 5.628], [4.836, 6.624, 6.327], [0.254, 7.167, 1.198], [8.611, 4.752, 4.626], [8.392, 7.39, 2.359], [5.523, 1.085, 8.061], [4.929, 8.949, 7.622], [8.685, 1.668, 1.457], [4.935, 7.458, 2.434], [4.434, 2.696, 6.56], [5.118, 1.648, 0.055], [5.333, 8.71, 2.999], [6.85, 6.72, 4.165], [4.221, 4.084, 6.408], [3.394, 8.851, 4.454], [7.729, 7.636, 4.731], [3.644, 3.597, 3.848], [4.705, 0.038, 4.183]], "N": [[8.328, 3.829, 0.023], [8.966, 1.924, 5.005], [7.546, 2.347, 1.819], [7.168, 7.639, 7.276], [1.89, 2.159, 7.089], [6.69, 1.252, 5.852], [0.868, 8.81, 4.15], [8.614, 1.811, 7.499], [1.411, 4.746, 0.769], [5.84, 2.171, 3.73], [6.51, 0.161, 2.57], [0.191, 8.431, 6.501], [5.906, 4.045, 1.03], [2.056, 0.057, 1.866], [6.758, 3.362, 7.306], [5.892, 4.651, 3.518], [3.837, 5.345, 2.109], [6.994, 8.332, 0.381], [0.682, 2.325, 1.166], [8.752, 0.39, 1.477], [1.606, 1.932, 3.404], [1.191, 0.043, 8.612], [3.581, 3.4, 0.661], [3.011, 5.961, 9.003]]}}, "run_times": ["melt and quenches on learned NEPs in LAMMPS, and an anneal on PET-MAD-S 1.6, 6 runs (98 to 102 atoms): 2,907 to 8,451 s each on 4 vCPUs (AMD EPYC, Intel Xeon).", "r²SCAN+rVV10 relaxation in VASP, 5 runs (98 to 102 atoms): 489 to 882 s each on 16 vCPUs (AMD EPYC).", "r²SCAN response to a field in VASP (98 atoms): 1,289 s on 16 vCPUs (AMD EPYC).", "r²SCAN+rVV10 force constants in VASP (98 atoms): 905 s on 16 vCPUs (AMD EPYC).", "r²SCAN+rVV10 elastic constants in VASP, 5 runs (98 to 102 atoms): 480 to 1,002 s each on 16 vCPUs (AMD EPYC, Intel Xeon).", "HSE06 levels in VASP, 3 runs (98 to 102 atoms): 56 to 70 s each on 16 vCPUs (AMD EPYC).", "r²SCAN optical spectrum in VASP, 3 runs (98 to 102 atoms): 173 to 295 s each on 16 vCPUs (AMD EPYC, Intel Xeon).", "r²SCAN response to a field in VASP, with no result, 2 runs: 41 to 3,750 s each on 16 vCPUs (AMD EPYC)."]}